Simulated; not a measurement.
{"series": "OH replaced by X (7.8 per nm², or 1 for each (1×1) cell of the unreconstructed face), on Si(111), with one OH on each top Si atom", "what_changes": "the halogen X", "about": "These values are gathered from the members' own records, and the series may have further members that aren't given here. A pair of members is compared in the methods that have both. The methods disagree on it if two put it in opposite orders, each by more than any stated margin, and it's otherwise too close to tell if one is within that margin. Signs are counted likewise. A percentage is null where the mean size is within the margin. Agreement between methods doesn't show that they're right.", "quantities": [{"quantity": "the mean energy of OH(surface) + HX(g) → X(surface) + H₂O(g), in eV", "methods_and_checks": ["r²SCAN+rVV10, on the lowest structures that a search on learned potentials and DFT's relaxations found. A mean or a change counts from the starting surface. RPBE, rev-vdW-DF2 and HSE06 are single points on the r²SCAN+rVV10 structures and lattice, and of those only rev-vdW-DF2 has dispersion. The cell keeps the untreated lattice, so a modified layer can be strained. Energies have no zero-point, thermal or spin–orbit terms, and none is a barrier. Against measurements, r²SCAN+rVV10 overbound atoms on metals by a mean 12% of their bonds (28% for halogens), where RPBE erred by 5%, and its shifts of levels were off by 38%. Both missed our marks. No binding energy was checked on a semiconductor."], "members": [{"member": "F", "note": "The added atoms lie on the surface, and break none of its back bonds.", "r²SCAN+rVV10": -0.3, "RPBE": -0.35, "rev-vdW-DF2": -0.27, "HSE06": -0.31}, {"member": "Cl", "note": "The added atoms lie on the surface, and break none of its back bonds.", "r²SCAN+rVV10": -0.14, "RPBE": -0.08, "rev-vdW-DF2": -0.15, "HSE06": -0.11}], "agreement": {"margin": 0.03, "all methods": {"on_each_member's_sign": {"agree": 2, "disagree": 0}, "on_each_pair's_order": {"agree": 1, "disagree": 0}}, "RPBE against r²SCAN+rVV10": {"on_each_member's_sign": {"agree": 2, "disagree": 0}, "on_each_pair's_order": {"agree": 1, "disagree": 0}, "mean_difference": 0.005, "mean_absolute_difference_as_percent_of_the_mean_size": 25.0, "mean_absolute_difference_in_changes_between_members_as_percent_of_their_mean_size": 68.8}, "rev-vdW-DF2 against r²SCAN+rVV10": {"on_each_member's_sign": {"agree": 2, "disagree": 0}, "on_each_pair's_order": {"agree": 1, "disagree": 0}, "mean_difference": 0.01, "mean_absolute_difference_as_percent_of_the_mean_size": 9.1, "mean_absolute_difference_in_changes_between_members_as_percent_of_their_mean_size": 25.0}, "HSE06 against r²SCAN+rVV10": {"on_each_member's_sign": {"agree": 2, "disagree": 0}, "on_each_pair's_order": {"agree": 1, "disagree": 0}, "mean_difference": 0.01, "mean_absolute_difference_as_percent_of_the_mean_size": 9.1, "mean_absolute_difference_in_changes_between_members_as_percent_of_their_mean_size": 25.0}}}, {"quantity": "the rise of the vacuum level over the slab's inside, in eV", "methods_and_checks": ["r²SCAN+rVV10, on the lowest structures that a search on learned potentials and DFT's relaxations found. A mean or a change counts from the starting surface. RPBE, rev-vdW-DF2 and HSE06 are single points on the r²SCAN+rVV10 structures and lattice, and of those only rev-vdW-DF2 has dispersion. The cell keeps the untreated lattice, so a modified layer can be strained. Energies have no zero-point, thermal or spin–orbit terms, and none is a barrier. Against measurements, r²SCAN+rVV10 overbound atoms on metals by a mean 12% of their bonds (28% for halogens), where RPBE erred by 5%, and its shifts of levels were off by 38%. Both missed our marks. No binding energy was checked on a semiconductor."], "members": [{"member": "F", "r²SCAN+rVV10": 2.27, "RPBE": 2.19, "rev-vdW-DF2": 2.19, "HSE06": 2.31}, {"member": "Cl", "r²SCAN+rVV10": 1.47, "RPBE": 1.41, "rev-vdW-DF2": 1.39, "HSE06": 1.46}], "agreement": {"margin": 0.03, "all methods": {"on_each_member's_sign": {"agree": 2, "disagree": 0}, "on_each_pair's_order": {"agree": 1, "disagree": 0}}, "RPBE against r²SCAN+rVV10": {"on_each_member's_sign": {"agree": 2, "disagree": 0}, "on_each_pair's_order": {"agree": 1, "disagree": 0}, "mean_difference": -0.07, "mean_absolute_difference_as_percent_of_the_mean_size": 3.7, "mean_absolute_difference_in_changes_between_members_as_percent_of_their_mean_size": 2.5}, "rev-vdW-DF2 against r²SCAN+rVV10": {"on_each_member's_sign": {"agree": 2, "disagree": 0}, "on_each_pair's_order": {"agree": 1, "disagree": 0}, "mean_difference": -0.08, "mean_absolute_difference_as_percent_of_the_mean_size": 4.3, "mean_absolute_difference_in_changes_between_members_as_percent_of_their_mean_size": 0.0}, "HSE06 against r²SCAN+rVV10": {"on_each_member's_sign": {"agree": 2, "disagree": 0}, "on_each_pair's_order": {"agree": 1, "disagree": 0}, "mean_difference": 0.015, "mean_absolute_difference_as_percent_of_the_mean_size": 1.3, "mean_absolute_difference_in_changes_between_members_as_percent_of_their_mean_size": 6.3}}}, {"quantity": "the energy to take off SiX(g), in eV", "methods_and_checks": ["r²SCAN+rVV10. Each value is one local removal from the lowest structure that a search found, with ligands from within 5 Å. What stays behind was only relaxed, so a value is an upper bound, and can jump by several eV between members with the atom that was within reach and how well its hole heals. All the methods share those structures, so their agreement doesn't make such a jump a trend in etching. None has been checked against a measurement. RPBE, rev-vdW-DF2 and HSE06 are single points on the r²SCAN+rVV10 structures and lattice, and of those only rev-vdW-DF2 has dispersion. The cell keeps the untreated lattice, so a modified layer can be strained. Energies have no zero-point, thermal or spin–orbit terms, and none is a barrier."], "members": [{"member": "F", "note": "Bonds cut: 3 Si–Si. It had 1 of its 1 ligand already. For this product no atom was tried with its neighbours' ligands, which could cost less. Its own record lists a doubt.", "r²SCAN+rVV10": 6.09, "RPBE": 4.97, "rev-vdW-DF2": 5.43, "HSE06": 6.03}, {"member": "Cl", "note": "Bonds cut: 3 Si–Si. It had 1 of its 1 ligand already. For this product no atom was tried with its neighbours' ligands, which could cost less. Its own record lists a doubt.", "r²SCAN+rVV10": 6.27, "RPBE": 4.87, "rev-vdW-DF2": 5.66, "HSE06": 6.06}], "agreement": {"margin": 0.03, "all methods": {"on_each_member's_sign": {"agree": 2, "disagree": 0}, "on_each_pair's_order": {"agree": 0, "disagree": 1}}, "RPBE against r²SCAN+rVV10": {"on_each_member's_sign": {"agree": 2, "disagree": 0}, "on_each_pair's_order": {"agree": 0, "disagree": 1}, "mean_difference": -1.26, "mean_absolute_difference_as_percent_of_the_mean_size": 20.4, "mean_absolute_difference_in_changes_between_members_as_percent_of_their_mean_size": 155.6}, "rev-vdW-DF2 against r²SCAN+rVV10": {"on_each_member's_sign": {"agree": 2, "disagree": 0}, "on_each_pair's_order": {"agree": 1, "disagree": 0}, "mean_difference": -0.635, "mean_absolute_difference_as_percent_of_the_mean_size": 10.3, "mean_absolute_difference_in_changes_between_members_as_percent_of_their_mean_size": 27.8}, "HSE06 against r²SCAN+rVV10": {"on_each_member's_sign": {"agree": 2, "disagree": 0}, "on_each_pair's_order": {"agree": 0, "disagree": 0, "too_close_to_tell": 1}, "mean_difference": -0.135, "mean_absolute_difference_as_percent_of_the_mean_size": 2.2, "mean_absolute_difference_in_changes_between_members_as_percent_of_their_mean_size": 83.3}}}, {"quantity": "the energy to take off SiX₂(g), in eV", "methods_and_checks": ["r²SCAN+rVV10. Each value is one local removal from the lowest structure that a search found, with ligands from within 5 Å. What stays behind was only relaxed, so a value is an upper bound, and can jump by several eV between members with the atom that was within reach and how well its hole heals. All the methods share those structures, so their agreement doesn't make such a jump a trend in etching. None has been checked against a measurement. RPBE, rev-vdW-DF2 and HSE06 are single points on the r²SCAN+rVV10 structures and lattice, and of those only rev-vdW-DF2 has dispersion. The cell keeps the untreated lattice, so a modified layer can be strained. Energies have no zero-point, thermal or spin–orbit terms, and none is a barrier."], "members": [{"member": "F", "note": "Bonds cut: 3 Si–Si and 1 Si–F. It had 1 of its 2 ligands, and took 1 from other atoms. Its own record lists a doubt.", "r²SCAN+rVV10": 5.18, "RPBE": 3.92, "rev-vdW-DF2": 4.36, "HSE06": 5.09}, {"member": "Cl", "note": "Bonds cut: 3 Si–Si and 1 Si–Cl. It had 1 of its 2 ligands, and took 1 from other atoms. Its own record lists a doubt.", "r²SCAN+rVV10": 5.92, "RPBE": 4.11, "rev-vdW-DF2": 5.12, "HSE06": 5.54}], "agreement": {"margin": 0.03, "all methods": {"on_each_member's_sign": {"agree": 2, "disagree": 0}, "on_each_pair's_order": {"agree": 1, "disagree": 0}}, "RPBE against r²SCAN+rVV10": {"on_each_member's_sign": {"agree": 2, "disagree": 0}, "on_each_pair's_order": {"agree": 1, "disagree": 0}, "mean_difference": -1.53, "mean_absolute_difference_as_percent_of_the_mean_size": 27.7, "mean_absolute_difference_in_changes_between_members_as_percent_of_their_mean_size": 74.3}, "rev-vdW-DF2 against r²SCAN+rVV10": {"on_each_member's_sign": {"agree": 2, "disagree": 0}, "on_each_pair's_order": {"agree": 1, "disagree": 0}, "mean_difference": -0.81, "mean_absolute_difference_as_percent_of_the_mean_size": 14.6, "mean_absolute_difference_in_changes_between_members_as_percent_of_their_mean_size": 2.7}, "HSE06 against r²SCAN+rVV10": {"on_each_member's_sign": {"agree": 2, "disagree": 0}, "on_each_pair's_order": {"agree": 1, "disagree": 0}, "mean_difference": -0.235, "mean_absolute_difference_as_percent_of_the_mean_size": 4.2, "mean_absolute_difference_in_changes_between_members_as_percent_of_their_mean_size": 39.2}}}, {"quantity": "the energy to take off SiX₄(g), in eV", "methods_and_checks": ["r²SCAN+rVV10. Each value is one local removal from the lowest structure that a search found, with ligands from within 5 Å. What stays behind was only relaxed, so a value is an upper bound, and can jump by several eV between members with the atom that was within reach and how well its hole heals. All the methods share those structures, so their agreement doesn't make such a jump a trend in etching. None has been checked against a measurement. RPBE, rev-vdW-DF2 and HSE06 are single points on the r²SCAN+rVV10 structures and lattice, and of those only rev-vdW-DF2 has dispersion. The cell keeps the untreated lattice, so a modified layer can be strained. Energies have no zero-point, thermal or spin–orbit terms, and none is a barrier."], "members": [{"member": "F", "note": "Bonds cut: 3 Si–Si and 3 Si–F. It had 1 of its 4 ligands, and took 3 from other atoms. Its own record lists a doubt.", "r²SCAN+rVV10": 4.76, "RPBE": 3.88, "rev-vdW-DF2": 4.44, "HSE06": 4.84}, {"member": "Cl", "note": "Bonds cut: 3 Si–Si and 3 Si–Cl. It had 1 of its 4 ligands, and took 3 from other atoms. Its own record lists a doubt.", "r²SCAN+rVV10": 6.4, "RPBE": 4.55, "rev-vdW-DF2": 6.02, "HSE06": 5.98}], "agreement": {"margin": 0.03, "all methods": {"on_each_member's_sign": {"agree": 2, "disagree": 0}, "on_each_pair's_order": {"agree": 1, "disagree": 0}}, "RPBE against r²SCAN+rVV10": {"on_each_member's_sign": {"agree": 2, "disagree": 0}, "on_each_pair's_order": {"agree": 1, "disagree": 0}, "mean_difference": -1.37, "mean_absolute_difference_as_percent_of_the_mean_size": 24.5, "mean_absolute_difference_in_changes_between_members_as_percent_of_their_mean_size": 59.1}, "rev-vdW-DF2 against r²SCAN+rVV10": {"on_each_member's_sign": {"agree": 2, "disagree": 0}, "on_each_pair's_order": {"agree": 1, "disagree": 0}, "mean_difference": -0.35, "mean_absolute_difference_as_percent_of_the_mean_size": 6.3, "mean_absolute_difference_in_changes_between_members_as_percent_of_their_mean_size": 3.7}, "HSE06 against r²SCAN+rVV10": {"on_each_member's_sign": {"agree": 2, "disagree": 0}, "on_each_pair's_order": {"agree": 1, "disagree": 0}, "mean_difference": -0.17, "mean_absolute_difference_as_percent_of_the_mean_size": 4.5, "mean_absolute_difference_in_changes_between_members_as_percent_of_their_mean_size": 30.5}}}]}